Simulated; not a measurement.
{"fragment": "AlH(CH3)", "formula": "AlCH4", "face": "θ-CuAl₂(101)", "about": "Part of a network of reactions for the thermal atomic layer deposition of CuAl2 on itself. The slab was cut from the crystal at rev-vdW-DF2's lattice (a = 6.044, c = 4.870 Å), and is 6.3 Å thick, with its lowest 42% of atoms held and Al and Cu outermost. In rev-vdW-DF2 its surface energy is 20% above that of the lowest face that was tried, (001), at chemical potentials midway between those of the film's equilibria with its two neighbouring solids. In rev-vdW-DF2's tests of this slab with Cl, CO and an adatom, a finer k-mesh than the energies' moved an energy of adsorption by up to 0.03 eV (2.5%), a wider cell (where the site was the same) by 0.01 eV (1.1%), and more held layers by 0.11 eV (10.4%), where the percentages are of those energies' mean size. By rev-vdW-DF2's static energies this ending would take up more Al even at the film's Al-poor limit, so a lone fragment here binds to a face that would probably be partly covered. The film is taken to be this form of the crystal, though it may grow in another, or be amorphous.", "method": "Plane-wave PAW DFT. rev-vdW-DF2 made the structures and vibrations, from starts that learned potentials proposed, and r²SCAN+rVV10, optB88-vdW and RPBE are single points on those structures. optB88-vdW is close kin to rev-vdW-DF2, so their agreement shows little, and RPBE has no dispersion, so it binds large fragments too weakly. A star marks what is adsorbed. Each fragment is alone in its cell on a clean face, where a film that grows is crowded and rough. Energies are electronic, with no zero-point energy unless they say so. The slab is Al48Cu24, with its lowest 30 atoms held, in a cell of 1.41 nm² by 22.5 Å, with a dipole correction. Its k-mesh is 2×2 shifted for structures and 3×3 shifted for energies, which are extrapolated from a Gaussian smearing of 0.2 eV. Each energy had a search for lower electronic states. rev-vdW-DF2's also tested for a magnet, and the other methods have spin only where it found one. Free molecules and solids were relaxed in rev-vdW-DF2 too, in cells and meshes of their own, and each method has one cutoff for them and the slab. Atoms count as bonded within 1.22 times the sum of their covalent radii plus 0.1 Å, and hollows of different stacking aren't told apart. Wavenumbers are with the slab held still, so by the reduced mass the stretch of a bond to one of its atoms is too low, by up to about half where that atom is much the lighter.", "search": "The learned potential PET-MAD relaxed 40 starts, which were made by docking it at random sites. It then tried 16 changes to the lowest. Another learned potential relaxed 96 more starts. DFT relaxed 5 of the proposed structures.", "known_errors": ["Against 9 binding energies of H, O and small molecules on Ru, Rh and Ir, derived from measurements, the mean absolute error was 0.33 eV (29% of the mean size) in rev-vdW-DF2, 0.49 (43%) in r²SCAN+rVV10, 0.33 (29%) in optB88-vdW and 0.29 (25%) in RPBE. In rev-vdW-DF2, all of them were too strong. RPBE's error is mostly that of NH₃ and two alkanes, which it binds too weakly or not at all. In rev-vdW-DF2, 7 differences between them of over 0.2 eV (0.61 on average) were 25% off, and 100% had the right sign. So rev-vdW-DF2 missed our pass mark (0.2 eV and 25%, with differences under 50% off and 85% right in sign). Trends between faces are barely tested. No measured case had a halogen, a precursor or a large ligand, or was on Mo or a compound.", "In all 26 whole reactions that were checked against tabulated enthalpies (of metal halides, carbonyls and RuO₄), all four methods put the way from the gaseous precursor to the film too far uphill, by a mean 1.6 to 1.9 eV a molecule (47% to 57% of the mean size). Their spread doesn't show this error, and how it's shared among the steps is unknown.", "A random 75 early fragments were searched again, about three times as hard and from another seed. In rev-vdW-DF2 that found a state over 0.1 eV lower (3% of a mean formation energy) in 6 of them, by at most 0.8 eV. The larger ones among them had had about 50 to 65 starts on PET-MAD, where later ones have 112."], "first_starts_that_became_something_else_on_PET-MAD": {"Al(CH3)* + H*": 10}, "formation_energy_eV": {"reaction": "Al(solid) + CH4(g) → AlH(CH3)*", "rev-vdW-DF2": 0.1, "r²SCAN+rVV10": 0.06, "optB88-vdW": -0.01, "RPBE": 0.44, "range": "0.45 eV, 295% of their mean size (0.11 eV without RPBE)", "signs": "too near zero to tell"}, "in_rev-vdW-DF2": {"bonded": "Al to 2 Al and 1 Cu; H to 1 Al", "bonds_to_the_slab_Å": {"Al1–Cu(s)": [2.39], "Al1–Al(s)": [2.8, 3.11], "H6–Al(s)": [1.79]}, "own_bonds_Å": {"Al1–C2": 1.96, "C2–H3": 1.1, "C2–H4": 1.1, "C2–H5": 1.1, "Al1–H6": 1.72}, "bader_charge_e": 0.15, "bader_charges_e": {"Al1": 1.68, "C2": -0.72, "H3": 0.01, "H4": 0.01, "H5": 0.01, "H6": -0.83}, "work_function_eV": {"clean": 4.6, "with_it": 4.46}, "d_band_centre_of_the_bonded_atoms_when_clean_eV": -3.3, "largest_move_of_a_slab_atom_Å": 0.33, "wavenumbers_cm-1": "50 87 89 126 136 233 421 610 619 625 789 1165 1394 1396 1511 2932 3006 3021", "poses_and_their_eV_above_it_on_the_structures_mesh": [["Al to 2 Al and 1 Cu; H to 1 Al", 0.0], ["Al to 4 Al and 1 Cu; H to 1 Al", 0.04]], "structure_Å": "Al1 0.00 0.00 1.52; C2 0.37 -0.29 3.42; H3 1.37 0.09 3.69; H4 0.33 -1.36 3.66; H5 -0.37 0.22 4.05; H6 -1.59 -0.58 1.24; Al(s) 0.50 -2.08 -0.74; Cu(s) 1.50 0.25 -0.32; Al(s) 0.07 2.34 -0.02; Al(s) -2.69 -1.28 0.02"}, "run_times": ["a search for a fragment's poses with the learned potential PET-MAD (78 atoms): 140 s on 16 vCPUs (AMD EPYC).", "relaxations with a learned potential, and not DFT (78 atoms): 19 s on one shared H100.", "rev-vdW-DF2 relaxation of a slab, 6 runs (72 to 78 atoms): 53 to 235 s each on 16 vCPUs (AMD EPYC, Intel Xeon).", "rev-vdW-DF2 single point on a slab, with a search for lower electronic states, 4 runs (72 to 78 atoms): 18 to 899 s each on 16 vCPUs (AMD EPYC, Intel Xeon).", "r²SCAN+rVV10 single point on a slab, with a search for lower electronic states, 2 runs (72 to 78 atoms): 130 to 152 s each on 16 vCPUs (AMD EPYC, Intel Xeon).", "optB88-vdW single point on a slab, with a search for lower electronic states, 2 runs (72 to 78 atoms): 28 to 34 s each on 16 vCPUs (AMD EPYC).", "RPBE single point on a slab, with a search for lower electronic states, 2 runs (72 to 78 atoms): 21 to 77 s each on 16 vCPUs (AMD EPYC, Intel Xeon).", "rev-vdW-DF2 force constants of an adsorbate by finite differences in the DFT code (78 atoms): 443 s on 16 vCPUs (AMD EPYC)."]}